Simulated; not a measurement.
{"material": "amorphous SiO₂/largely crystalline HfO₂ with an oxide layer of 50% Ba and 50% Sr", "family": "dipole layers between amorphous silica and largely crystalline hafnia", "design": {"dopant": "Ba", "codopant": "Sr", "share": 50}, "added_cations_1e14_per_cm2": {"Ba": 3.63, "Sr": 3.63}, "method": "Learned potentials made this structure. NEP89 quenched the two films, and PET-MAD relaxed them, and then, with every mass set to 25 u, melted the middle of the stack at 5000 K, held it at 3200 K for 4.5 ps, cooled it to 1400 K in 9 ps and then to 100 K, and relaxed it. r²SCAN at 500 eV (PAW, Γ point, dipole correction) then relaxed it for up to 12 steps, towards 0.12 eV/Å. Atoms tagged 0 stayed where the potentials put them, and those tagged 2 moved as one body. The undoped stacks' and crystalline oxides' values were calculated beforehand in the DFT code, with the same PAW files. A threshold shift is the vacuum step of a blank, which is the same stack with a layer of HfO₂, less this stack's.", "check_against_measurements": "This method missed its check: for six elements, differences between mean shifts were 0.32 V off, where 0.25 was allowed and predicting no change gives 0.44. That supports a large change's direction, and not its size. The other quantities are unchecked. No measured shift was compared for Ba. Measured with Sr alone, in other stacks: the most negative of five caps of unknown dose (Kirsch et al., Applied Physics Letters, 2008), whose shifts were 0.25 to 0.6 V in size (Sivasubramani et al., VLSI Symposium 2007).", "limits": "There is no silicon channel, gate metal or fixed charge, and the layer was put at the interface by hand. The potentials have no explicit long-range electrostatics. PET-MAD's energies favour large dipoles more than r²SCAN's do, so it probably exaggerates differences between layers. The slab's free faces can set its gap. The melt's height is fixed by an assumed volume for each oxide, which the added thickness mostly repeats.", "note": "This is one small glass. Its step scatters from glass to glass by 0.6 to 1.2 V, depending on the layer, so only the mean of many is a prediction. A state's shares are as the DFT code divides it among the atoms, and another division would give other shares.", "zero_of_the_shifts": "The blank only adds HfO₂ to HfO₂, which should shift nothing, yet its vacuum step lies 0.26 ± 0.05 V from that of the stack with no layer, for an unknown cause. So the zero of these shifts is unsure by about that much, and those from the blank were mostly more negative than the measured ones.", "threshold_shift_of_all_cells_V": {"mean": -1.174, "standard_error": 0.09, "cells": 127, "mean_from_the_stack_with_no_layer": -0.912}, "r2SCAN": {"vacuum_step_hafnia_less_silica_eV": -1.364, "slab_gap_eV": 3.933, "highest_filled_state_shares": {"O": 0.95, "Si": 0.04, "Hf": 0.0, "Ba": 0.01, "Sr": 0.0}, "lowest_empty_state_shares": {"O": 0.4, "Si": 0.0, "Hf": 0.6, "Ba": 0.0, "Sr": 0.0}, "threshold_shift_V": 0.448, "largest_force_left_eV_per_angstrom": 0.1, "dopants": {"Ba": {"effective_coordination_number": 5.84, "oxygen_bond_angstrom": 2.747, "share_of_its_oxygens_on_Si": 0.89, "share_of_its_oxygens_on_Hf": 0.32}, "Sr": {"effective_coordination_number": 4.91, "oxygen_bond_angstrom": 2.522, "share_of_its_oxygens_on_Si": 0.56, "share_of_its_oxygens_on_Hf": 0.67}}, "Si_O_Si_bridges": 38, "oxygens_on_one_Si": 20, "O_O_bonds": 0}, "structure_from_the_learned_potentials": {"cell_angstrom": [10.5, 10.5, 30.0], "elements": "O O O O O O O O O O Si O O Si O Si O Si Si Si O O Si O Si Si O O O O O O O O O Si Si Si Si O O O O Si Si Si Si O O O O O O Si O Si Si Si O Si Si O O O Si O O O O O O O O O Hf O O Hf O O O O Hf Hf O Hf Hf O O O O O O O Hf Hf Hf O O O Hf O O O O Hf O O O O O Hf Hf O O O O Hf O O O Hf Hf O O Hf Hf O O O Hf O Hf O O Hf Hf O Hf O Hf O O O Ba O O Ba O Sr O O Sr O O Sr Sr O Ba Ba", "tags": "1111110101100110011011001100011111101000000011001010110101000101010000002122121222221111211211111221122111122212122222112121221122222111112122111111111111111111", "positions_angstrom": [[5.768, 7.968, 10.924], [3.384, 4.955, 13.126], [8.874, 9.413, 10.721], [0.562, 0.247, 10.937], [10.01, 4.062, 10.736], [7.772, 3.15, 18.395], [4.453, 9.65, 7.052], [4.586, 1.543, 12.985], [8.537, 1.467, 6.604], [9.044, 6.641, 11.17], [6.139, 8.096, 12.536], [7.376, 3.233, 5.291], [0.946, 4.693, 7.293], [3.029, 5.875, 11.827], [5.668, 0.215, 10.887], [6.876, 3.673, 9.214], [5.668, 2.308, 6.816], [5.788, 0.608, 12.502], [1.172, 3.709, 10.676], [7.638, 4.477, 6.332], [7.537, 4.649, 10.334], [6.992, 2.12, 9.706], [7.037, 1.801, 6.076], [3.736, 7.984, 9.111], [5.052, 8.918, 17.475], [10.084, 10.145, 9.86], [4.227, 7.091, 6.705], [0.634, 2.072, 6.884], [2.06, 8.692, 7.186], [7.744, 8.292, 12.722], [1.87, 5.16, 10.865], [4.315, 5.827, 10.758], [5.499, 9.535, 13.062], [7.234, 1.218, 12.877], [0.623, 6.745, 14.755], [10.15, 5.696, 7.316], [0.662, 5.863, 16.179], [1.544, 3.213, 7.622], [5.978, 0.838, 9.463], [6.539, 0.26, 5.699], [0.088, 8.867, 9.018], [5.784, 6.479, 8.681], [7.687, 3.846, 7.83], [4.573, 2.698, 7.942], [0.352, 8.262, 14.23], [4.887, 7.065, 9.909], [0.469, 8.68, 7.436], [9.09, 5.178, 6.191], [5.695, 6.834, 13.384], [5.279, 3.87, 8.856], [1.681, 9.21, 14.434], [10.352, 9.984, 6.66], [1.38, 2.765, 11.925], [9.024, 8.16, 11.774], [9.738, 0.863, 8.791], [6.722, 3.643, 17.144], [5.798, 6.813, 7.074], [9.067, 5.31, 10.277], [4.536, 1.378, 8.898], [9.944, 0.983, 7.19], [3.575, 8.362, 7.522], [0.444, 4.318, 15.851], [6.461, 5.6, 6.245], [9.818, 9.048, 15.185], [6.073, 9.755, 6.915], [7.19, 3.457, 15.612], [9.519, 5.755, 8.81], [6.605, 8.215, 6.763], [3.15, 3.108, 7.281], [6.627, 10.364, 8.331], [1.504, 2.949, 9.21], [10.481, 7.232, 6.919], [4.584, 1.263, 22.892], [4.319, 5.071, 18.992], [1.082, 7.984, 24.282], [1.079, 9.238, 22.698], [9.925, 5.31, 21.075], [6.33, 5.399, 23.181], [5.354, 9.624, 16.1], [1.084, 6.512, 22.894], [6.33, 4.025, 24.651], [8.078, 9.24, 22.699], [9.831, 5.401, 23.181], [4.583, 2.732, 24.283], [6.618, 8.053, 20.507], [2.77, 1.0, 18.565], [0.982, 3.805, 20.589], [1.413, 7.436, 19.813], [8.081, 6.515, 22.891], [8.131, 5.769, 19.31], [4.253, 7.383, 19.909], [1.084, 3.987, 22.702], [4.266, 2.04, 19.692], [6.247, 0.071, 21.041], [0.677, 0.223, 15.694], [0.973, 9.327, 20.426], [4.58, 3.855, 20.581], [2.833, 1.585, 24.709], [2.831, 4.026, 24.66], [2.868, 10.102, 20.937], [8.097, 4.021, 20.444], [9.827, 1.586, 24.709], [2.833, 6.836, 24.709], [6.177, 5.224, 20.967], [7.645, 0.031, 18.858], [6.099, 6.379, 19.157], [1.058, 5.019, 18.974], [6.331, 9.276, 24.657], [8.082, 1.268, 22.883], [4.582, 6.515, 22.89], [1.662, 2.342, 19.428], [9.829, 0.15, 23.182], [2.832, 6.435, 18.666], [6.33, 6.834, 24.708], [9.831, 6.836, 24.707], [4.587, 9.239, 22.696], [4.578, 3.987, 22.7], [2.831, 0.15, 23.181], [4.727, 10.106, 18.693], [9.693, 2.906, 20.246], [1.08, 1.263, 22.898], [4.754, 9.128, 20.632], [4.583, 7.984, 24.281], [9.855, 10.389, 21.1], [2.832, 9.277, 24.65], [8.081, 2.734, 24.278], [6.236, 1.454, 19.157], [6.496, 2.768, 20.633], [8.081, 3.992, 22.696], [6.336, 1.583, 24.706], [8.081, 7.984, 24.282], [9.83, 4.028, 24.653], [6.334, 0.147, 23.181], [2.808, 4.759, 21.101], [1.383, 10.091, 18.681], [10.07, 6.43, 19.304], [8.038, 9.494, 20.53], [10.103, 6.582, 17.248], [1.081, 2.736, 24.286], [0.391, 1.414, 14.255], [2.832, 5.398, 23.186], [9.826, 9.277, 24.654], [3.748, 7.934, 17.475], [10.365, 8.308, 12.673], [5.917, 4.246, 13.265], [9.491, 8.35, 19.593], [9.587, 0.648, 16.727], [3.653, 7.426, 14.839], [2.136, 1.318, 16.694], [9.658, 1.698, 12.263], [2.18, 6.092, 16.758], [6.34, 7.992, 17.895], [10.188, 2.779, 17.663], [5.699, 2.329, 17.4], [6.297, 5.154, 17.483], [2.056, 3.173, 14.227], [8.66, 8.801, 17.244], [2.763, 7.403, 12.214], [7.169, 0.845, 15.465], [2.73, 9.974, 11.856]]}, "structure_after_r2SCAN": {"cell_angstrom": [10.5, 10.5, 30.0], "elements": "O O O O O O O O O O Si O O Si O Si O Si Si Si O O Si O Si Si O O O O O O O O O Si Si Si Si O O O O Si Si Si Si O O O O O O Si O Si Si Si O Si Si O O O Si O O O O O O O O O Hf O O Hf O O O O Hf Hf O Hf Hf O O O O O O O Hf Hf Hf O O O Hf O O O O Hf O O O O O Hf Hf O O O O Hf O O O Hf Hf O O Hf Hf O O O Hf O Hf O O Hf Hf O Hf O Hf O O O Ba O O Ba O Sr O O Sr O O Sr Sr O Ba Ba", "tags": "1111110101100110011011001100011111101000000011001010110101000101010000002122121222221111211211111221122111122212122222112121221122222111112122111111111111111111", "positions_angstrom": [[5.757, 7.914, 10.928], [3.255, 4.9, 13.074], [8.79, 9.385, 10.648], [0.46, 0.239, 10.972], [9.963, 4.036, 10.713], [7.198, 3.218, 18.178], [4.453, 9.65, 7.052], [4.538, 1.476, 12.966], [8.537, 1.467, 6.604], [9.014, 6.631, 11.156], [6.081, 8.058, 12.538], [7.376, 3.233, 5.291], [0.946, 4.693, 7.293], [2.928, 5.858, 11.784], [5.659, 0.155, 10.848], [6.876, 3.673, 9.214], [5.668, 2.308, 6.816], [5.735, 0.554, 12.432], [1.125, 3.687, 10.666], [7.638, 4.477, 6.332], [7.514, 4.659, 10.332], [6.986, 2.124, 9.727], [7.037, 1.801, 6.076], [3.736, 7.984, 9.111], [4.355, 8.953, 17.257], [10.044, 10.132, 9.853], [4.227, 7.091, 6.705], [0.634, 2.072, 6.884], [2.06, 8.692, 7.186], [7.69, 8.25, 12.701], [1.795, 5.156, 10.804], [4.253, 5.82, 10.753], [5.474, 9.511, 13.052], [7.156, 1.198, 12.836], [0.247, 6.56, 14.558], [10.15, 5.696, 7.316], [0.198, 5.728, 15.997], [1.544, 3.213, 7.622], [5.978, 0.838, 9.463], [6.539, 0.26, 5.699], [0.088, 8.867, 9.018], [5.784, 6.479, 8.681], [7.687, 3.846, 7.83], [4.573, 2.698, 7.942], [0.131, 8.138, 14.195], [4.857, 7.052, 9.901], [0.469, 8.68, 7.436], [9.09, 5.178, 6.191], [5.617, 6.816, 13.401], [5.279, 3.87, 8.856], [1.467, 8.996, 14.58], [10.352, 9.984, 6.66], [1.316, 2.769, 11.938], [8.952, 8.159, 11.724], [9.738, 0.863, 8.791], [6.168, 3.699, 16.919], [5.798, 6.813, 7.074], [9.051, 5.305, 10.267], [4.536, 1.378, 8.898], [9.944, 0.983, 7.19], [3.575, 8.362, 7.522], [-0.051, 4.182, 15.684], [6.461, 5.6, 6.245], [9.556, 8.899, 15.117], [6.073, 9.755, 6.915], [6.693, 3.457, 15.42], [9.519, 5.755, 8.81], [6.605, 8.215, 6.763], [3.15, 3.108, 7.281], [6.627, 10.364, 8.331], [1.504, 2.949, 9.21], [10.481, 7.232, 6.919], [3.969, 1.288, 22.637], [3.777, 5.076, 18.735], [0.466, 8.009, 24.027], [0.464, 9.263, 22.444], [9.3, 5.345, 20.824], [5.715, 5.424, 22.926], [4.579, 9.662, 15.872], [0.469, 6.537, 22.639], [5.715, 4.05, 24.397], [7.463, 9.265, 22.444], [9.216, 5.426, 22.927], [3.968, 2.757, 24.028], [6.023, 8.104, 20.218], [2.189, 0.97, 18.501], [0.361, 3.822, 20.367], [0.776, 7.442, 19.604], [7.466, 6.54, 22.637], [7.521, 5.83, 19.056], [3.654, 7.367, 19.746], [0.469, 4.011, 22.447], [3.682, 2.08, 19.494], [5.652, 0.105, 20.783], [0.357, 0.088, 15.658], [0.335, 9.335, 20.144], [3.993, 3.903, 20.346], [2.218, 1.61, 24.454], [2.216, 4.051, 24.405], [2.241, 10.146, 20.622], [7.494, 4.071, 20.198], [9.211, 1.611, 24.454], [2.218, 6.861, 24.455], [5.584, 5.265, 20.725], [7.048, 0.084, 18.562], [5.506, 6.417, 18.883], [0.448, 5.011, 18.759], [5.716, 9.301, 24.402], [7.467, 1.293, 22.628], [3.966, 6.539, 22.635], [1.044, 2.307, 19.316], [9.214, 0.175, 22.928], [2.23, 6.394, 18.523], [5.715, 6.858, 24.454], [9.216, 6.861, 24.453], [3.972, 9.264, 22.442], [3.963, 4.012, 22.446], [2.216, 0.175, 22.927], [4.12, 10.129, 18.494], [9.07, 2.927, 20.049], [0.465, 1.288, 22.644], [4.169, 9.124, 20.392], [3.968, 8.009, 24.026], [9.236, 10.406, 20.839], [2.216, 9.302, 24.396], [7.466, 2.759, 24.023], [5.633, 1.501, 18.938], [5.903, 2.813, 20.401], [7.466, 4.017, 22.441], [5.721, 1.608, 24.451], [7.465, 8.009, 24.028], [9.215, 4.052, 24.398], [5.718, 0.172, 22.926], [2.204, 4.839, 20.82], [0.718, 10.079, 18.386], [9.468, 6.442, 19.038], [7.439, 9.543, 20.238], [9.605, 6.505, 17.0], [0.466, 2.76, 24.031], [0.456, 1.14, 14.077], [2.217, 5.422, 22.931], [9.211, 9.302, 24.399], [3.064, 7.956, 17.358], [10.294, 8.352, 12.614], [5.77, 4.201, 12.991], [8.873, 8.377, 19.292], [9.108, 0.646, 16.364], [3.439, 7.146, 14.777], [1.705, 1.348, 16.632], [9.542, 1.69, 12.255], [1.707, 5.921, 16.609], [5.67, 8.028, 17.611], [9.6, 2.7, 17.466], [5.113, 2.414, 17.191], [5.726, 5.218, 17.192], [1.861, 3.128, 14.288], [8.089, 8.757, 16.92], [2.661, 7.367, 12.228], [6.51, 0.872, 15.366], [2.471, 10.058, 12.25]]}, "run_times": ["melt and quench of 2 cells with the learned potential PET-MAD, 64 runs (160 atoms): 2,020 to 5,320 s each on 4 vCPUs (AMD EPYC, Intel Xeon).", "r²SCAN relaxation, 127 runs (160 atoms): 115 to 1,219 s each on 16 vCPUs (AMD EPYC, Intel Xeon).", "HSE06 single point, 4 runs (160 atoms): 393 to 486 s each on 16 vCPUs (AMD EPYC)."]}